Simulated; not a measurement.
{"formula": "Sr3TbRhO6", "space_group": "R-3c", "property": "large polarons", "method": {"name": "r²SCAN, by Fröhlich's model and Feynman's solution of it, from the band masses, the Born charges and the vibrations at Γ", "program": "our DFT code", "known_error": "In our tests on six simple semiconductors and halides, the electrons' coupling lay within 20% of the value that follows from measurements in five (listed by Devreese, arXiv:cond-mat/0004497) and was half of it in CuCl (whose measured phonon we took from memory), and holes, edges of d or f bands and compounds of Pb, Bi or Po weren't tested; none of those tests used our PAW files with 4f in the core."}, "notes": ["With 4f held in the core, the band edges are those of the other electrons, and the real crystal may have a 4f level between them.", "Masses are in electron masses, at the polar phonons' energy from each band edge, and α is the Fröhlich coupling. The model leaves out short-range forces, which can trap a carrier whatever its α.", "Here k is in the reciprocal vectors of the cell that is given.", "The remaining notes are on the crystal's structure and ground state.", "Tb is calculated as trivalent, with its 4f electrons held in the core, so their moment and levels are left out. Its PAW file is pslibrary's, regenerated with an added f projector that was set by agreement with VASP.", "Tb's filled 4f level can really lie above the anions' bands, and narrow the gap greatly.", "The gap in r²SCAN is usually too narrow, unless a real 4f level lies inside it."], "values": {"electron_frohlich_coupling": 5.34, "electron_polaron_binding_meV": 302, "electron_polaron_mass_m_e": null, "hole_frohlich_coupling": null, "hole_polaron_binding_meV": null, "hole_polaron_mass_m_e": null, "mean_longitudinal_polar_phonon_meV": 52}, "structure": {"cell": {"a": 9.785, "c": 11.35}, "sites": [["Sr", "18e", 0.3695, 0, 0.25], ["Tb", "6a", 0, 0, 0.25], ["Rh", "6b", 0, 0, 0], ["O", "36f", 0.0226, 0.1796, 0.3884]], "relaxed_in": "r²SCAN", "starting_structure": "a calculated one from the Materials Project"}, "ground_state": {"method": "r²SCAN", "program": "our DFT code", "energy_above_hull_meV_per_atom": 0, "magnetic_order_without_4f_moments": "none"}, "notes_on_the_results": {"notes": ["ε∞ is 4.46 and ε₀ is 13.5, and 1/ε∞ − 1/ε₀, as a mean over directions, is 0.151. The longitudinal polar modes that screen most lie between 30 and 74 meV.", "Electrons, at a point near k = (0.48, 0.05, 0.25): the conductivity mass is 4.3, and α uses ⟨√m⟩² = 4.6. Summed over the polar modes, α is 5.34, and with a mean phonon of 52 meV the length √(ħ/2mω) is 4.0 Å. The polaron is bound by 302 meV, and its mass is 27. With the band's anisotropy, the coupling adds to the polaron's mass, to first order, as α = 6.52 would in a round band. By direction and band, the masses run from about 2.2 to 15 or more, so one mass stands for them only roughly. The polaron's mass counts as no value, since at so strong a coupling it rises steeply with any error in α, and the carrier may trap itself.", "Holes, at the zone-boundary point k = (0.5, 0.5, 0): the conductivity mass is 4.7, and α uses ⟨√m⟩² = 4.0. Summed over the polar modes, α is 4.98, and with a mean phonon of 52 meV the length √(ħ/2mω) is 4.2 Å. The polaron is bound by 280 meV, and its mass is 21. With the band's anisotropy, the coupling adds to the polaron's mass, to first order, as α = 5.56 would in a round band. By direction and band, the masses run from about 2.7 to 11 or more, so one mass stands for them only roughly. The polaron's mass is unsure, since at so strong a coupling it rises steeply with any error in α, and the carrier may trap itself. None of these numbers for the holes counts as a value, since in r²SCAN another valley at Γ, or a flat stretch of the band, lies within 0.05 eV of their edge, and the model leaves that out.", "Each band within 0.12 eV of an edge is calculated out to 0.4 Å⁻¹ from it, and interpolated smoothly between the calculated directions. The conductivity mass is from the carriers' mean squared speed in those bands, by Boltzmann's weights. Their kT is set to two fifths of the phonons' energy, so that a parabolic band's current would be carried at that energy.", "For the coupling and the range of masses, a band is taken as a parabola in each direction, which understates α and the polaron's mass where it flattens further out. Where it doesn't reach the phonons' energy, the parabola is fitted where it comes nearest to that, and is rough. In the coupling, a split-off band counts by its Boltzmann factor at 300 K, or is left out if it's over 0.04 eV away and flat in some direction. A polaron's mass is the conductivity mass times the factor that Feynman's whole solution gives for the ellipsoid that best fits its band."]}, "run_times": {"this_property": ["Our DFT code, r²SCAN DFPT Γ-point phonons, permittivity and Born charges with their ground state (22 atoms, 54 k-points, 96-point k-mesh for the field's response in a reduced basis): 7.9 min on 16 vCPUs (AMD EPYC).", "Our DFT code, r²SCAN single point with band energies, 2 runs (22 atoms, 32 k-points): 10 s (bands at 105 k-points) and 19 s (bands at 393 k-points) on 16 vCPUs (AMD EPYC).", "Our DFT code, r²SCAN single point with band energies, 4 runs (22 atoms, 32 k-points): from 9 s (bands at 1 k-point) to 12 s (bands at 3 k-points) on 4 vCPUs (AMD EPYC), summing to 40 s.", "Together these used 2.3 vCPU-hours."]}}